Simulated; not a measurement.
{"formula": "Sb3SBr7", "space_group": "Cm", "property": "relaxed structure and formation energy", "method": {"name": "r²SCAN+rVV10", "program": "dft", "known_error": "On layered crystals in our tests, it missed measured formation enthalpies by 0.08 eV per atom and volumes by 1.9% on average. Its competing phases and elements may have used any of our builds. Put on one zero, their energies agreed within 0.13 meV per atom in nine of ten, but about one magnetic run in fifty ended in another state."}, "notes": ["The values with spin–orbit coupling rest on a further run, with no atom moved. All the others leave it out.", "The hull is built from a list of measured and predicted phases of these elements, in the same method. Most of those were relaxed by a learned potential and then loosely by DFT, which in a few left the potential's cell as it was.", "A label such as Sb1 counts that element's sites, in the structure's order.", "Our list of phases has no other structure of this formula, so none was compared.", "The gap of a halide in r²SCAN+rVV10 is typically 25 to 35% too narrow, by our tests."], "structure": {"cell": {"a": 12.54, "b": 8.013, "c": 9.503, "beta": 131.22}, "sites": [["Sb", "2a", 0, 0, 0], ["Sb", "4b", 0.2572, 0.2432, 0.4759], ["S", "2a", 0.0639, 0, 0.315], ["Br", "2a", 0.4721, 0, 0.6537], ["Br", "2a", 0.5527, 0, 0.3198], ["Br", "2a", 0.9823, 0, 0.6449], ["Br", "4b", 0.2449, 0.2594, 0.1929], ["Br", "4b", 0.313, 0.2605, 0.8652]], "relaxed_in": "r²SCAN+rVV10", "before_relaxation": {"source": "a calculated one from the Alexandria database", "space_group": "Cm", "cell": {"a": 14.166, "b": 8.189, "c": 10.183, "beta": 133.94}, "sites": [["Sb", "2a", 0, 0, 0], ["Sb", "4b", 0.2498, 0.2417, 0.473], ["S", "2a", 0.0702, 0, 0.3108], ["Br", "2a", 0.4486, 0, 0.643], ["Br", "2a", 0.5641, 0, 0.3293], ["Br", "2a", 0.9543, 0, 0.6419], ["Br", "4b", 0.228, 0.2576, 0.1958], ["Br", "4b", 0.3245, 0.2661, 0.8618]]}}, "values": {"formation_energy_eV_per_atom": -0.59, "energy_above_hull_meV_per_atom": 34, "cohesive_energy_eV_per_atom": 2.57, "band_gap_eV": 2.05, "gap_is_direct": false, "least_direct_gap_eV": 2.3, "density_g_per_cm3": 4.42, "volume_Å3_per_atom": 32.65, "magnetic_order": "none", "formation_energy_with_spin_orbit_eV_per_atom": -0.58, "band_gap_with_spin_orbit_eV": 1.96, "least_direct_gap_with_spin_orbit_eV": 2.21, "dimensions_of_bonding": 2, "is_polar": true, "nearest_neighbours_Å": {"Sb–S": 2.54, "Sb–Br": 2.59}, "neighbours": {"Sb1": "1 S at 2.54 Å and 5 Br (2 at 2.62, 2 at 3.11 and 1 at 3.23 Å)", "Sb2": "5 Br at 2.59 to 3.28 Å and 1 S at 2.67 Å", "S": "3 Sb (1 at 2.54 and 2 at 2.67 Å)", "Br1 and Br2": "2 Sb at 2.81 to 2.83 Å (88 to 93° apart)", "Br3": "3 Sb (2 at 2.97 and 1 at 3.23 Å)", "Br4 and Br5": "2 Sb (1 at 2.59 to 2.62 and 1 at 3.11 to 3.28 Å) (86 to 92° apart)"}, "shortest_distances_of_other_pairs_Å": {"Sb–Sb": 3.9}, "lowest_mixture_of_other_formulas": [{"formula": "SbBr3", "space_group": "Pnma", "share_of_atoms": 0.727, "formation_energy_eV_per_atom": -0.663, "structure_is_from": "the Materials Project"}, {"formula": "SbSBr", "space_group": "Pnma", "share_of_atoms": 0.273, "formation_energy_eV_per_atom": -0.518, "structure_is_from": "the Materials Project"}], "energy_above_that_mixture_meV_per_atom": 34}, "notes_on_the_results": {"notes": ["DFT reaches this structure both by itself and after a learned potential has taken the relaxation's first steps. No distortion of lower symmetry was looked for, except any that an order of spins or orbitals brings, so the crystal may be unstable against one.", "Through its 1 S and 5 Br, each Sb shares edges with 4 Sb.", "The strongest bonds, judged by their lengths, form layers, and the shortest contact between those is Br–Br at 3.73 Å.", "The formation energy is relative to rhombohedral Sb, orthorhombic S₈ and solid Br₂.", "No moments survive from a start with parallel spins.", "The band gap is indirect, from a point near k = (0.49, 0.42, −0.54) to the zone-boundary point k = (1, 0, −0.5). The least direct gap lies at the zone-boundary point k = (1, 0, −0.5). Here k is in the reciprocal axes of the conventional cell."]}, "run_times": {"relaxation_and_ground_state": ["The learned potential PET-MAD, first guess at the structure, which DFT may not use (11 atoms): 17 s on 4 vCPUs (AMD EPYC).", "r²SCAN+rVV10 single point, 3 runs (11 atoms): from 6 s (18 k-points) to 14 s (3×3×3 k-mesh, spin-polarised) on 4 vCPUs (AMD EPYC), summing to 33 s.", "r²SCAN+rVV10 relaxation, 2 runs (11 atoms): 12 s (108 k-points, 2 steps) and 15 s (3×3×3 k-mesh, 10 steps) on 16 vCPUs (Intel Xeon).", "r²SCAN+rVV10 relaxation, 2 runs (11 atoms): 15 s (16 k-points, 8 steps) and 20 s (18 k-points, 5 steps) on 4 vCPUs.", "r²SCAN+rVV10 single point with band energies, 3 runs (11 atoms, 3×3×3 k-mesh): from 10 s (bands at 30 k-points) to 21 s (bands at 78 k-points) on 16 vCPUs (Intel Xeon), summing to 46 s.", "r²SCAN+rVV10+SOC single point with band energies (11 atoms, 18 k-points, bands at 13 k-points): 19 s on 16 vCPUs (Intel Xeon).", "Together these used 30 vCPU-minutes."]}}